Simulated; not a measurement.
{"formula": "AgCu3In4Te8", "space_group": "P1", "property": "surface energy and band edges", "of": {"face": "(1 0 2)", "terminations": ["2 Te, with AgCuIn2 at 0.15 Å beneath it as cut", "Te, with Cu2In2Te2 at 0.16 Å beneath it as cut"]}, "method": {"name": "r²SCAN+rVV10 on a slab, with HSE06 for the band edges that are marked so", "program": "dft", "known_error": "In our tests on ten faces, ionisation energies were on average 0.4 eV off in HSE06 and 0.8 in r²SCAN, and up to 1.1 and 1.7 too low (MgO), and seven faces' affinities 0.3 and 0.4 eV off on average, and up to 0.9 and 1.2; the surface energy is untested."}, "notes": ["The cut breaks 3.6 In–Te (2.80 to 2.83 Å), 2.7 Cu–Te (2.56 to 2.58 Å) and 0.9 Ag–Te (2.76 Å) bonds per nm², for the two new faces together.", "The slab's two sides differ, so its energy and stress are their means, and any pair of numbers is in the order of the terminations.", "The slab is bare and stoichiometric. A learned potential (PET-OMat) chose its cut and starting positions, from which r²SCAN+rVV10 relaxed it, with its middle held. A reconstruction may have been missed.", "The remaining notes are on the crystal's structure and ground state.", "The ground state's two gaps alone don't show whether spin–orbit coupling has inverted the bands.", "r²SCAN+rVV10 puts Cu's and Ag's filled d levels too high, so such a compound's gap is typically 0.6 to 1.1 eV too narrow, and can close.", "With spin–orbit coupling a gap in r²SCAN+rVV10 is usually too narrow, unless the bands are inverted, so it needn't be nearer the real one than the gap without."], "caution": "Some of these results are doubtful; see the notes after them.", "values": {"mean_surface_energy_J_per_m2": 0.45, "ionisation_energy_eV": [4.87, 4.89], "electron_affinity_eV": [4.4, 4.42], "ionisation_energy_hse06_eV": [5.21, 5.23], "electron_affinity_hse06_eV": [4.22, 4.24], "mean_tensile_surface_stress_averaged_over_directions_N_per_m": 0.4, "outer_atoms_move_out_from_slab_middle_A": [{"Te": 0.0}, {"Te": 0.0}]}, "structure": {"cell": {"a": 6.255, "b": 7.669, "c": 11.719, "alpha": 77.33, "beta": 74.52, "gamma": 65.94}, "sites": [["Ag", "1a", 0, 0, 0], ["Cu", "1a", -0.002, 0.5024, 0.4978], ["Cu", "1a", 0.7463, 0.1274, 0.3798], ["Cu", "1a", 0.7517, 0.6254, 0.8675], ["In", "1a", 0.2471, 0.3764, 0.1273], ["In", "1a", 0.2506, 0.8768, 0.6197], ["In", "1a", 0.5002, 0.2561, 0.7444], ["In", "1a", 0.4981, 0.7466, 0.2529], ["Te", "1a", 0.0875, 0.813, 0.4357], ["Te", "1a", 0.1013, 0.3305, 0.9322], ["Te", "1a", 0.3682, 0.2085, 0.5452], ["Te", "1a", 0.4005, 0.6872, 0.0475], ["Te", "1a", 0.6386, 0.064, 0.1994], ["Te", "1a", 0.6573, 0.5658, 0.6828], ["Te", "1a", 0.8674, 0.9218, 0.8163], ["Te", "1a", 0.8731, 0.4206, 0.3301]], "relaxed_in": "r²SCAN+rVV10", "starting_structure": "a calculated one from the Materials Project", "slab": {"atoms": 80, "thickness_A": 22.1, "surface_cell": {"a": 7.67, "b": 14.68, "gamma": 99.9}}}, "ground_state": {"method": "r²SCAN+rVV10", "program": "dft", "energy_above_hull_meV_per_atom": 2, "magnetic_order": "none"}, "notes_on_the_results": {"notes": ["The values leave out spin–orbit coupling, which takes the crystal's gap from 0.46 to 0.28 eV, and can move both band edges. If it inverts the bands, the real face may have states that cross the gap.", "Another cut of this face gives 0.45 J/m², as the mean of its two sides."]}, "run_times": {"this_property": ["The learned potential PET-OMat, first guess at the structure, which DFT may not use (16 atoms): 7 s on 4 vCPUs (AMD EPYC).", "The learned potential PET-OMat, screening and relaxations of candidate slabs, 5 runs (at most 128 atoms): from 87 s (1 face) to 6.0 min (20 faces) on 16 vCPUs (AMD EPYC), summing to 13 min.", "r²SCAN+rVV10 single point, 31 runs: from 21 s (16 atoms, 80 k-points) to 12 min (128 atoms, 15 k-points, cell with vacuum) on 16 vCPUs, summing to 1.7 h.", "r²SCAN+rVV10 single point, 2 runs (16 atoms): 85 s (64 k-points) and 2.5 min (96 k-points) on 4 vCPUs (Intel Xeon).", "r²SCAN+rVV10 relaxation in a fixed cell, 8 runs (cell with vacuum): from 73 s (48 atoms, 6 k-points, 5 steps) to 6.7 min (128 atoms, 4 k-points, 7 steps) on 16 vCPUs (AMD EPYC), summing to 27 min.", "r²SCAN+rVV10 single point with band energies, 6 runs: from 15 s (16 atoms, 40 k-points, bands at 1 k-point) to 11 min (128 atoms, 6 k-points, bands at 10 k-points, cell with vacuum) on 16 vCPUs (AMD EPYC), summing to 33 min.", "HSE06 single point with band energies (16 atoms, 32 k-points, bands at 3 k-points): 53 s on 32 vCPUs (AMD EPYC).", "HSE06 single point (16 atoms, 32 k-points): 6.6 min on 32 vCPUs (AMD EPYC).", "HSE06 single point, 2 runs (48 atoms, 6 k-points, cell with vacuum): 9.2 to 15 min each on 16 vCPUs.", "Together these used 58 vCPU-hours.", "These runs were for 8 cuts of its faces together."]}}